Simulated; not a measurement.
{"formula": "LaMgMnSnO6", "space_group": "Pc", "property": "effective masses", "method": {"name": "r²SCAN+U without spin–orbit coupling or phonons, as the bare bands' conductivity masses, averaged over each edge's carriers at 300 K", "program": "The DFT code and BoltzTraP2 26.3.1"}, "notes": ["A carrier's mass is the harmonic mean over directions.", "The distance to the next band is the least at one k-point, among the states within 0.1 eV of the edge.", "The moments are held in their order, which a real crystal may have lost at 300 K. Another order, even of nearly the same energy, can halve or double a heavy mass.", "These masses can depend strongly on the U, and with the same U two codes differed by a quarter in one of our tests. Real carriers in such a crystal may hop as small polarons, which are left out.", "Coordinates of k are in the reciprocal axes of the conventional cell.", "The remaining notes are on the crystal's structure and ground state.", "In our tests on oxides, the gap in r²SCAN with a U missed measured ones by 0.5 eV on average, and was about as often too wide as too narrow.", "r²SCAN+U can choose the wrong magnetic order, or give one to a crystal that really has none."], "caution": "Some of these results are doubtful; see the notes after them.", "structure": {"cell": {"a": 5.31, "b": 5.493, "c": 9.609, "beta": 121.31}, "sites": [["Mg", "2a", 0, 0.1896, 0], ["La", "2a", 0.4451, 0.289, 0.4916], ["Mn", "2a", 0.2043, 0.2499, 0.7429], ["Sn", "2a", 0.7152, 0.2496, 0.2429], ["O", "2a", 0.0621, 0.0136, 0.308], ["O", "2a", 0.3404, 0.458, 0.1854], ["O", "2a", 0.4063, 0.0249, 0.6757], ["O", "2a", 0.6342, 0.2848, 1.0127], ["O", "2a", 0.8585, 0.1894, 0.4822], ["O", "2a", 0.9869, 0.4414, 0.8184]], "relaxed_in": "r²SCAN+U (U = 1.7 eV on Mn)", "starting_structure": "a guess, made by putting other elements into a known structure and scaling its cell"}, "values": {"electron_mass_mₑ": 2.5, "electron_masses_by_direction_mₑ": {"along b": 1.2, "at 6° from a": 3.5, "at 6° from the normal to the ab plane": 7.2}, "electron_density_of_states_mass_mₑ": 2.7, "effective_density_of_conduction_states_at_300_K_per_cm3": 1.1e+20, "conduction_bottom_at": "zone-boundary point k = (0.5, 0.5, −0.5)", "distance_to_the_next_conduction_band_of_its_spin_eV": 1.68, "hole_mass_mₑ": 4.2, "hole_masses_by_direction_mₑ": {"at 4° from the normal to the ab plane": 2.1, "along b": 5.9, "at 4° from a": 17}, "hole_density_of_states_mass_mₑ": 6.1, "effective_density_of_valence_states_at_300_K_per_cm3": 3.8e+20, "valence_top_at": "zone-boundary point k = (0.5, 0.5, −0.5)", "distance_to_the_next_valence_band_of_its_spin_eV": 0.79}, "ground_state": {"method": "r²SCAN+U", "program": "dft", "energy_above_hull_meV_per_atom": 127, "magnetic_order": "antiferromagnetic"}, "notes_on_the_results": {"notes": ["The gap of these bands, 1.69 eV, is well under HSE06's, 3.00, but HSE06 can overstate the gaps of such compounds, so either may be the nearer."], "on_the_method": {"known_error": "We have no test on magnets or on bands as narrow as its holes', whose masses depend strongly on the functional and the U, and whose real carriers often hop as small polarons."}}, "run_times": {"this_property": ["r²SCAN+U single point with band energies, 5 runs (20 atoms, 168 k-points, spin-polarised): from 75 s (bands at 122 k-points) to 2.4 min (bands at 284 k-points) on 16 vCPUs (AMD EPYC), summing to 9.9 min.", "BoltzTraP2, band interpolation and Boltzmann transport (20 atoms, 4 bands, 638 irreducible k-points): 11 s on 4 vCPUs (AMD EPYC).", "Together these used 2.7 vCPU-hours."]}}